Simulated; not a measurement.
{"formula": "Ba2IrO4", "space_group": "I4_1/acd", "property": "surface energy and work function", "of": {"face": "(0 0 1)", "termination": "O, with Ba at 0.10 Å beneath it as cut"}, "method": {"name": "r²SCAN on a slab", "program": "dft", "known_error": "In our r²SCAN tests on four faces of Fe and Ni, work functions were 0.25 to 1.0 eV too low, and Fe's mean surface energy matched measurement; other magnets' are untested."}, "notes": ["The slab was started in the crystal's magnetic order, and no other was tried at the face.", "The surface stress is rough: in our test on one face of a metal, it went from 0.8 to 1.9 N/m with the mesh and the thickness.", "The moments are sizes, for each element's outermost atoms, however deep those lie. Each is within a sphere whose radius is about 0.4 of its atom's shortest bond, so a change in that bond at the face changes the value by that alone.", "The cut breaks 12.5 Ba–O (2.70 Å) bonds per nm², for the two new faces together.", "The slab is bare and stoichiometric. A learned potential (PET-OMat) chose its cut and starting positions, from which r²SCAN relaxed it. A reconstruction may have been missed, and no other thickness was tried.", "The values leave out spin–orbit coupling.", "The remaining notes are on the crystal's structure and ground state.", "Without a U, r²SCAN can turn an insulating oxide or halide with moments into a metal.", "The magnetic orders were compared without spin–orbit coupling, which is strong on Ir, and can change which is lowest.", "r²SCAN can give a metal moments that are too large, or that the real one lacks, and can choose the wrong order."], "caution": "The crystal's structure or ground state is in some doubt; see the notes after the results.", "structure": {"origin_choice": 2, "cell": {"a": 5.668, "c": 26.893}, "sites": [["Ba", "16d", 0, 0.25, 0.052], ["Ir", "8a", 0, 0.25, 0.375], ["O", "16d", 0, 0.25, 0.2983], ["O", "16f", 0.226, 0.476, 0.125]], "relaxed_in": "r²SCAN", "starting_structure": "a guess, made by putting other elements into another crystal's structure, and relaxing or resizing it with learned potentials", "slab": {"atoms": 28, "thickness_A": 13.4, "surface_cell": {"a": 5.67, "b": 5.67, "gamma": 90.0}}}, "values": {"surface_energy_J_per_m2": 0.43, "work_function_eV": 1.91, "tensile_surface_stress_averaged_over_directions_N_per_m": 1.9, "outer_atoms_move_out_from_slab_middle_A": {"O": 0.01}, "moment_within_spheres_of_topmost_atoms_μB": {"Ir": 0.35}, "their_moment_within_spheres_in_the_crystal_μB": {"Ir": 0.45}}, "ground_state": {"method": "r²SCAN", "program": "dft", "energy_above_hull_meV_per_atom": 12, "magnetic_order": "ferromagnetic", "kind_of_order_is_decided_in_this_method": false}, "notes_on_the_results": {"notes": ["The remaining notes are on the crystal's structure and ground state.", "The magnetic order is undecided, since the lowest states are too close to rank with confidence.", "Spin–orbit coupling takes the ground state's largest spin moment from 0.46 to 0.29 μB."]}, "run_times": {"this_property": ["The learned potential PET-OMat, first guess at the structure, which DFT may not use (28 atoms): 8 s on 4 vCPUs (Intel Xeon).", "The learned potential PET-OMat, screening and relaxations of candidate slabs, 4 runs: from 67 s (at most 96 atoms, 1 face) to 4.5 min (at most 160 atoms, 6 faces) on 16 vCPUs (AMD EPYC), summing to 11 min.", "r²SCAN relaxation in a fixed cell, 4 runs (spin-polarised, cell with vacuum): from 38 s (28 atoms, 49 k-points, 5 steps) to 6.7 min (84 atoms, 21 k-points, 7 steps) on 16 vCPUs (AMD EPYC), summing to 12 min.", "r²SCAN single point, 6 runs (spin-polarised): from 61 s (28 atoms, 100 k-points, cell with vacuum) to 9.0 min (84 atoms, 40 k-points, cell with vacuum) on 16 vCPUs (AMD EPYC), summing to 23 min.", "r²SCAN single point with band energies (56 atoms, 40 k-points, bands at 22 k-points, spin-polarised, cell with vacuum): 4.7 min on 16 vCPUs (AMD EPYC).", "Together these used 14 vCPU-hours.", "These runs were for 3 cuts of its faces together."]}}